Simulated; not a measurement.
{"formula": "Ag12Au6Al", "space_group": "R-3", "property": "Bader charges", "method": {"name": "r²SCAN, with Bader's analysis of the density", "program": "our DFT code", "known_error": "In our tests on over 100 crystals, our DFT code's and VASP's mean charges of an element differed by 0.01 e in the median, and by about 0.3 e at most, in perchlorates, where our DFT code's match a calculation with all the electrons."}, "notes": ["A Bader charge is not an oxidation state: in a salt it's usually smaller, and in an alloy it also counts how the atoms share the space.", "Our own script averages the atoms' charges, and gives any maximum of the density on a bond between two like atoms of a non-metal or metalloid to those atoms.", "Electrons between the atoms, as in an electride, count as an atom's unless the density has a maximum there.", "The values leave out spin–orbit coupling."], "structure": {"cell": {"a": 9.804, "c": 12.184}, "sites": [["Ag", "18f", 0.0355, 0.1826, 0.8081], ["Ag", "18f", 0.0639, 0.8532, 0.4115], ["Au", "18f", 0.0326, 0.4411, 0.7066], ["Al", "3a", 0, 0, 0]], "relaxed_in": "r²SCAN", "starting_structure": "a calculated one from the Alexandria database"}, "values": {"mean_charges_e": {"Ag": 0.1, "Au": -0.49, "Al": 1.7}, "mean_basin_volumes_Å3": {"Ag": 17.5, "Au": 20.1, "Al": 7.5}}, "ground_state": {"method": "r²SCAN", "program": "our DFT code", "energy_above_hull_meV_per_atom": 52, "magnetic_order": "none"}, "run_times": {"this_property": ["Our DFT code, r²SCAN single point with Bader charges (19 atoms, 250 k-points): 18 s on 16 vCPUs (AMD EPYC)."]}}